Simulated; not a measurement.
{"formula": "C18H4F10N2O", "space_group": "P1", "property": "relaxed structure and formation energy", "method": {"name": "r²SCAN+rVV10", "program": "dft", "known_error": "On molecular and organic crystals with hydrogen in our tests, none with a Hubbard U, it put 14 formation energies 0.1 eV per atom below their measured enthalpies, and made volumes 5% too small, on average. Its competing phases and elements may have used any of our builds. Put on one zero, their energies agreed within 0.13 meV per atom in nine of ten, but about one magnetic run in fifty ended in another state."}, "notes": ["The hull is built from a list of measured and predicted phases of these elements, in the same method. Most of those were relaxed by a learned potential and then loosely by DFT, which in a few left the potential's cell as it was.", "The cohesive energy is relative to free atoms, and not to free molecules.", "An organic compound can lie far above the hull and still keep, since its bonds change only over high barriers.", "The groups are judged by their atoms' distances, and leave out bonds to metals.", "A label such as C1 counts that element's sites, in the structure's order.", "The formation energy is relative to graphite, H₂ molecules, O₂ molecules, N₂ molecules and F₂ molecules.", "Our list of phases has no other structure of this formula, so none was compared."], "caution": "Some of these results are doubtful; see the notes after them.", "values": {"formation_energy_eV_per_atom": -0.51, "energy_above_hull_meV_per_atom": 379, "cohesive_energy_eV_per_atom": 5.35, "band_gap_eV": 1.83, "gap_is_direct": false, "least_direct_gap_eV": 1.87, "density_g_per_cm3": 1.96, "volume_Å3_per_atom": 11.0, "magnetic_order": "none", "covalent_groups_of_non_metals_per_formula_unit": {"C18H4F10N2O": 1}, "dimensions_of_bonding": 0, "is_polar": true, "nearest_neighbours_Å": {"C–H": 1.08, "C–N": 1.29, "C–F": 1.32, "C–O": 1.36}, "neighbours": {"C1 and C13": "1 H at 1.08 Å and 2 C at 1.38 to 1.40 Å (C–C–C 106 to 107°)", "C2, C4, C5, C6, C12, C14, C15, C16, C17 and C18": "1 F at 1.32 to 1.34 Å and 2 C at 1.38 to 1.41 Å", "C3 and C11": "1 O at 1.36 Å and 2 C at 1.38 to 1.43 Å", "C7 and C10": "1 N at 1.37 to 1.38 Å and 2 C at 1.40 to 1.41 Å", "C8 and C9": "1 H at 1.09 Å, 1 N at 1.29 Å and 1 C at 1.42 to 1.43 Å (N–C–C 117 to 123°)", "H1, H2, H3 and H4": "1 C at 1.08 to 1.09 Å", "O": "2 C at 1.36 Å (106° apart)", "N1 and N2": "2 C at 1.29 to 1.38 Å (119 to 125° apart)", "F1, F2, F3, F4, F5, F6, F7, F8, F9 and F10": "1 C at 1.32 to 1.34 Å"}, "lowest_mixture_of_other_formulas": [{"formula": "C", "share_of_atoms": 0.445}, {"formula": "CF4", "space_group": "C2/c", "share_of_atoms": 0.276, "formation_energy_eV_per_atom": -2.036, "structure_is_from": "the Materials Project"}, {"formula": "NH4(HF)3F", "space_group": "R3c", "share_of_atoms": 0.196, "formation_energy_eV_per_atom": -1.365, "structure_is_from": "the Materials Project"}, {"formula": "CO2", "space_group": "Pa-3", "share_of_atoms": 0.043, "formation_energy_eV_per_atom": -1.384, "structure_is_from": "the Materials Project"}, {"formula": "N2", "space_group": "P4_2/mnm", "share_of_atoms": 0.041, "formation_energy_eV_per_atom": -0.047, "structure_is_from": "the Materials Project"}], "energy_above_that_mixture_meV_per_atom": 379}, "measured": ["Measured at an unlisted temperature: a = 4.779 Å, b = 6.503 Å, c = 13.907 Å, α = 78.37°, β = 83.75° and γ = 87.10° (Mallet et al., CrystEngComm, 2011; COD 7206558). The relaxed volume is 8.4% smaller. In the measured cell, the relaxed fractional coordinates put every atom within 0.26 Å of its measured place.", "Measured: volume 12.02 Å³/atom (293 K, diffraction)."], "structure": {"cell": {"a": 4.608, "b": 6.406, "c": 13.433, "alpha": 76.92, "beta": 87.41, "gamma": 85.91}, "sites": [["C", "1a", 0, 0, 0], ["C", "1a", -0.0028, 0.4945, 0.7514], ["C", "1a", 0.0604, 0.7882, 0.9963], ["C", "1a", 0.0936, 0.2525, 0.2739], ["C", "1a", 0.1109, 0.6593, 0.6778], ["C", "1a", 0.1346, 0.5255, 0.3655], ["C", "1a", 0.2278, 0.4372, 0.2818], ["C", "1a", 0.2689, 0.6892, 0.9368], ["C", "1a", 0.4951, 0.7077, 0.1856], ["C", "1a", 0.6365, 0.7476, 0.8067], ["C", "1a", 0.7115, 0.7911, 0.1115], ["C", "1a", 0.7573, 0.9098, 0.7303], ["C", "1a", 0.7757, 0.0023, 0.0736], ["C", "1a", 0.7631, 0.5386, 0.8133], ["C", "1a", 0.7915, 0.2546, 0.4231], ["C", "1a", 0.879, 0.1623, 0.342], ["C", "1a", 0.9213, 0.4362, 0.4349], ["C", "1a", 0.9903, 0.8675, 0.6677], ["H", "1a", 0.111, 0.1321, 0.9539], ["H", "1a", 0.2869, 0.5141, 0.9544], ["H", "1a", 0.3703, 0.8301, 0.2168], ["H", "1a", 0.6715, 0.1392, 0.0982], ["O", "1a", 0.8849, 0.6591, 0.0642], ["N", "1a", 0.42, 0.8143, 0.868], ["N", "1a", 0.4444, 0.5066, 0.2096], ["F", "1a", 0.1033, 0.0256, 0.5984], ["F", "1a", 0.1194, 0.2964, 0.7636], ["F", "1a", 0.1686, 0.1634, 0.195], ["F", "1a", 0.2627, 0.6935, 0.384], ["F", "1a", 0.3352, 0.6182, 0.6184], ["F", "1a", 0.5853, 0.1698, 0.4892], ["F", "1a", 0.6463, 0.1103, 0.7175], ["F", "1a", 0.6627, 0.3745, 0.8835], ["F", "1a", 0.7493, -0.0082, 0.3282], ["F", "1a", 0.8423, 0.5219, 0.5142]], "relaxed_in": "r²SCAN+rVV10", "before_relaxation": {"source": "a measured one from the Crystallography Open Database", "space_group": "P1", "cell": {"a": 4.779, "b": 6.503, "c": 13.907, "alpha": 78.37, "beta": 83.75, "gamma": 87.1}, "sites": [["C", "1a", 0, 0, 0], ["C", "1a", 0.002, 0.5048, 0.7542], ["C", "1a", 0.0613, 0.7972, 0.9977], ["C", "1a", 0.0853, 0.2701, 0.2711], ["C", "1a", 0.104, 0.6578, 0.6781], ["C", "1a", 0.1307, 0.5327, 0.3627], ["C", "1a", 0.2198, 0.4471, 0.2799], ["C", "1a", 0.2792, 0.6986, 0.9391], ["C", "1a", 0.483, 0.711, 0.1828], ["C", "1a", 0.6458, 0.7494, 0.8093], ["C", "1a", 0.7072, 0.7982, 0.1091], ["C", "1a", 0.7568, 0.8995, 0.7306], ["C", "1a", 0.7693, 0.001, 0.0719], ["C", "1a", 0.7709, 0.5491, 0.8182], ["C", "1a", 0.7858, 0.2717, 0.418], ["C", "1a", 0.8689, 0.1834, 0.3386], ["C", "1a", 0.9151, 0.4462, 0.431], ["C", "1a", 0.9813, 0.8553, 0.6662], ["H", "1a", 0.1, 0.126, 0.9629], ["H", "1a", 0.297, 0.545, 0.9519], ["H", "1a", 0.392, 0.826, 0.2049], ["H", "1a", 0.714, 0.126, 0.0899], ["O", "1a", 0.8867, 0.6699, 0.0649], ["N", "1a", 0.4286, 0.818, 0.872], ["N", "1a", 0.4469, 0.5163, 0.2085], ["F", "1a", 0.0806, 0.0042, 0.5914], ["F", "1a", 0.1194, 0.3132, 0.7697], ["F", "1a", 0.1598, 0.1826, 0.1924], ["F", "1a", 0.2597, 0.6972, 0.3797], ["F", "1a", 0.3244, 0.6158, 0.6176], ["F", "1a", 0.5746, 0.1912, 0.4844], ["F", "1a", 0.6446, 0.0931, 0.7157], ["F", "1a", 0.6804, 0.3966, 0.8933], ["F", "1a", 0.7399, 0.0159, 0.3251], ["F", "1a", 0.8358, 0.5324, 0.5094]]}}, "notes_on_the_results": {"notes": ["DFT reaches this structure both by itself and after a learned potential has taken the relaxation's first steps. No distortion of lower symmetry was looked for, except any that an order of spins or orbitals brings, so the crystal may be unstable against one.", "Its volume ends 8% smaller than in the measured structure from which it began. The calculation leaves out thermal and zero-point expansion.", "The strongest bonds, judged by their lengths, form separate C₁₈H₄ON₂F₁₀ groups, and the shortest contact between those is H–F at 2.23 Å. Between atoms other than H it is F–F at 2.71 Å.", "No moments survive from a start with parallel spins.", "The band gap is indirect, from a point near k = (0.33, 0.28, −0.33) to the zone-boundary point k = (0.5, 0, 0.5). The least direct gap lies at the zone-boundary point k = (0.5, 0, 0.5). Here k is in the reciprocal axes of the conventional cell.", "In our tests on crystals of molecules, so narrow a gap in r²SCAN+rVV10 was typically 25 to 40% narrower than HSE06's, which may itself be too narrow."]}, "run_times": {"relaxation_and_ground_state": ["The learned potential PET-MAD, first guess at the structure, which DFT may not use (35 atoms): 24 s on 4 vCPUs (Intel Xeon).", "r²SCAN+rVV10 single point, 2 runs (35 atoms, 30 k-points, spin-polarised): 16 to 18 s each on 16 vCPUs.", "r²SCAN+rVV10 relaxation, 5 runs (35 atoms): from 10 s (30 k-points, 2 steps) to 32 s (30 k-points, 13 steps) on 16 vCPUs (AMD EPYC), summing to 83 s.", "r²SCAN+rVV10 single point with band energies, 3 runs (35 atoms, 30 k-points): from 13 s (bands at 15 k-points) to 32 s (bands at 132 k-points) on 16 vCPUs, summing to 63 s.", "Together these used 50 vCPU-minutes."]}}